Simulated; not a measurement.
{"formula": "BaCu2SnSeS3", "space_group": "P1", "property": "Seebeck coefficient against doping and temperature", "of": {"carriers": "electrons"}, "method": {"name": "Boltzmann equation at a constant relaxation time, on r²SCAN's bands with spin–orbit coupling and without rVV10", "program": "The DFT code and BoltzTraP2 26.3.1", "known_error": "In our only tests with gaps over 1 eV in r²SCAN, on three oxides and TiCoSb, whose gaps reach 2.2 eV, it fell short of all 14 measured coefficients, typically by a third."}, "notes": ["BoltzTraP2 interpolated the bands from 318 k-points that symmetry leaves distinct, and misses further points near the edges by about 1 meV.", "Each mass is that of one parabolic band with as many electrons and the same conductivity or Seebeck coefficient.", "The values without an axis are for grains of all orientations side by side. In so low a symmetry the axes are the conductivity's principal ones, which are found anew at each doping and temperature.", "While one sign of carrier conducts, the coefficient depends on how the relaxation time changes with energy, and not on its length. The second set of values has scattering in proportion to the density of states, which in doped crystals missed measurements by more, nearly always falling short, and sometimes had the wrong sign.", "The highest power factor is sought among the dopings of 10¹⁷ to 10²¹ per cm³ that give the coefficient the carriers' own sign, and leave the Fermi level within 0.5 eV of the gap.", "Doping only moves the Fermi level in the static crystal's bands, which is crude at 10²¹ per cm³. Phonon drag and polarons are left out, and whether the crystal can be so doped or so heated isn't calculated.", "The remaining notes are on the crystal's structure and ground state.", "r²SCAN+rVV10 puts Cu's and Ag's filled d levels too high, so such a compound's gap is typically 0.6 to 1.1 eV too narrow, and can close."], "caution": "Some of these results are doubtful; see the notes after them.", "values": {"net_doping_per_cm3": [1e+18, 1e+19, 1e+20, 1e+21], "seebeck_coefficient_microvolt_per_K": {"300 K": [-347, -164, -48, -31], "600 K": [-442, -250, -100, -49], "900 K": [-511, -321, -156, -65]}, "seebeck_coefficient_with_scattering_by_density_of_states_microvolt_per_K": {"300 K": [-292, -116, -12, 64], "600 K": [-380, -188, -32, 77], "900 K": [-439, -245, -70, 62]}, "seebeck_coefficient_by_axis_microvolt_per_K": {"best conducting": {"300 K": [-346, -163, -49, -34], "600 K": [-443, -251, -101, -50], "900 K": [-511, -322, -157, -66]}, "second": {"300 K": [-347, -163, -47, -29], "600 K": [-442, -249, -98, -50], "900 K": [-510, -319, -153, -66]}, "third": {"300 K": [-347, -164, -48, -25], "600 K": [-443, -251, -102, -46], "900 K": [-515, -323, -158, -63]}}, "conductivity_over_relaxation_time_1e18_per_ohm_m_s": {"300 K": [0.087, 0.84, 6.5, 24], "600 K": [0.076, 0.74, 5.8, 20], "900 K": [0.059, 0.56, 4.4, 17]}, "conductivity_over_relaxation_time_by_axis_1e18_per_ohm_m_s": {"best conducting": {"300 K": [0.12, 1.2, 9.0, 34], "600 K": [0.11, 1.0, 8.1, 29], "900 K": [0.082, 0.78, 6.2, 24]}, "second": {"300 K": [0.092, 0.88, 6.8, 23], "600 K": [0.08, 0.77, 6.0, 20], "900 K": [0.061, 0.58, 4.6, 17]}, "third": {"300 K": [0.049, 0.48, 3.7, 14], "600 K": [0.043, 0.42, 3.3, 12], "900 K": [0.033, 0.32, 2.5, 9.9]}}, "undoped_seebeck_coefficient_microvolt_per_K": {"600 K": -658, "900 K": -428}, "undoped_seebeck_coefficient_with_scattering_by_density_of_states_microvolt_per_K": {"600 K": -953, "900 K": -628}, "undoped_seebeck_coefficient_by_axis_microvolt_per_K": {"best conducting": {"600 K": -509, "900 K": -320}, "second": {"600 K": -761, "900 K": -496}, "third": {"600 K": -901, "900 K": -616}}, "undoped_conductivity_over_relaxation_time_1e18_per_ohm_m_s": {"600 K": 9.3e-05, "900 K": 0.0068}, "undoped_conductivity_over_relaxation_time_by_axis_1e18_per_ohm_m_s": {"best conducting": {"600 K": 0.00014, "900 K": 0.01}, "second": {"600 K": 9.2e-05, "900 K": 0.0067}, "third": {"600 K": 4.7e-05, "900 K": 0.0034}}, "undoped_carriers_of_each_sign_per_cm3": {"600 K": 1000000000000000.0, "900 K": 9.7e+16}, "fermi_level_above_the_conduction_band_bottom_eV": {"300 K": [-0.04, 0.04, 0.21, 0.47], "600 K": [-0.14, -0.01, 0.18, 0.44], "900 K": [-0.27, -0.09, 0.12, 0.39]}, "conductivity_mass_in_electron_masses": {"300 K": [0.32, 0.33, 0.43, 1.2], "600 K": [0.37, 0.38, 0.49, 1.4], "900 K": [0.49, 0.5, 0.63, 1.7]}, "seebeck_mass_in_electron_masses": {"300 K": [0.32, 0.32, 0.35, 1.0], "600 K": [0.34, 0.34, 0.39, 0.83], "900 K": [0.4, 0.4, 0.46, 0.74]}, "highest_power_factor_over_relaxation_time_1e10_W_per_m_K2_s": {"300 K": 2.3, "600 K": 6.1, "900 K": 11}, "doping_at_that_power_factor_per_cm3": {"300 K": 1e+19, "600 K": 5e+19, "900 K": 1e+20}, "seebeck_coefficient_at_that_power_factor_microvolt_per_K": {"300 K": -140, "600 K": -140, "900 K": -138}, "gap_of_these_bands_eV": 1.15}, "structure": {"cell": {"a": 6.273, "b": 6.442, "c": 6.338, "alpha": 60.68, "beta": 60.45, "gamma": 79.04}, "sites": [["Ba", "1a", 0, 0, 0], ["Cu", "1a", 0.1981, 0.6132, 0.6552], ["Cu", "1a", 0.7738, 0.3732, 0.4918], ["Sn", "1a", 0.4936, 0.4932, 0.0094], ["Se", "1a", 0.4927, 0.8483, 0.5853], ["S", "1a", 0.1379, 0.4909, 0.4174], ["S", "1a", 0.5048, 0.1598, 0.9288], ["S", "1a", 0.8502, 0.4955, 0.0648]], "relaxed_in": "r²SCAN+rVV10", "starting_structure": "a calculated one from the Open Quantum Materials Database"}, "ground_state": {"method": "r²SCAN+rVV10", "program": "dft", "energy_above_hull_meV_per_atom": 34, "magnetic_order": "none"}, "notes_on_the_results": {"notes": ["The bands have a gap of 1.15 eV, against a gap of 1.16 eV without spin–orbit coupling.", "Within 0.3 eV of their bottom, the conduction bands have minima at Γ (one valley).", "The undoped values hang on the gap, and the coefficient above all on the assumption that electrons and holes have the same relaxation time. At 600 and 900 K they hold only for a perfect crystal, since a real one's defects can outnumber so few carriers. At 600 K the coefficient can be tens of μV/K off, since the sums count no state over 18 kT from the Fermi level. At 300 K the gap is too wide for the sums to give them.", "The remaining notes are on the crystal's structure and ground state.", "The crystal's relaxation moved far from the starting structure."]}, "run_times": {"this_property": ["r²SCAN single point (8 atoms, 4×4×4 k-mesh): 23 s on 4 vCPUs (AMD EPYC).", "r²SCAN single point (8 atoms, 6×6×6 k-mesh): 16 s on 16 vCPUs (AMD EPYC).", "r²SCAN single point with band energies (8 atoms, 4×4×4 k-mesh, bands at 228 k-points): 14 s on 16 vCPUs (AMD EPYC).", "r²SCAN single point with band energies (8 atoms, 4×4×4 k-mesh, bands at 7 k-points): 22 s on 4 vCPUs (AMD EPYC).", "r²SCAN+SOC single point with band energies, 3 runs (8 atoms, 4×4×4 k-mesh): from 28 s (bands at 163 k-points) to 77 s (bands at 67 k-points) on 16 vCPUs, summing to 2.5 min.", "BoltzTraP2, band interpolation and Boltzmann transport (8 atoms, 14 bands, 318 irreducible k-points): 9 s on 4 vCPUs (Intel Xeon).", "BoltzTraP2, band interpolation and search for valleys (8 atoms, 14 bands, 318 irreducible k-points): 4 s on 4 vCPUs (Intel Xeon).", "Together these used 53 vCPU-minutes."]}}